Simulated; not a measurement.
{"material": "monolayer GaS on Sb(01-12)", "family": "contacts to monolayer semiconductors", "design": {"channel": "GaS", "contact": "Sb", "face": "(01-12)"}, "system": "monolayer GaS on Sb(01-12)", "channel": "GaS", "contact": "Sb", "contact_structure": "arsenic type", "contact_face": "(01-12)", "method": "One unstrained sheet on a slab of the contact, relaxed in r²SCAN+rVV10 by our DFT code, with 0.1 eV of Gaussian smearing, from a structure that the learned potential PET-MAD had chosen and relaxed. The free sheet's HSE06 band edges, with spin–orbit shifts from r²SCAN in VASP, are placed by the electrostatic potential at the sheet's innermost atoms. The values are the cells' weighted mean.", "check_against_measurements": {"summary": "Against published spectra of 18 monolayers on clean conductors (such as those of Bruix et al.), hole barriers were 0.20 eV off (root mean square, and 0.64 at worst), and the change from one channel to another 0.13 eV off, while three monolayer transistors' electron barriers (Xing et al. and Liu et al.) were 0.16 to 0.63 eV under the calculated ones. The change from one contact to another is much less sure: in those spectra it was 0.23 eV off, no better than predicting no change (0.20), and in devices, mostly of thicker flakes that were calculated as one sheet, it was 0.34 eV off against 0.42, a gain that rests on one laboratory's series, with only 5 of 14 large calculated changes measured at half their size or more. One more measured contact gave no result, as its relaxation didn't settle. A later comparison, with one spectrum each of MoSSe, WSSe, PtTe₂, phosphorene, arsenene and PbI₂ (such as that of Sakano et al.), was worse: their hole barriers were 0.38 eV off (0.73 for phosphorene), and a change of channel 0.41 eV, against 0.73 for predicting none. Beyond those, only the dichalcogenides of Mo and W, PtSe₂, InSe and GaSe were compared. The other properties, the metallic compounds and most of the other contacts weren't.", "properties": {"electron barrier": {"bar": "missed, with an error of 0.23 eV in a change of contact in spectra, against 0.20 for predicting no change, though it met the bar in devices and, over all the spectra, for a change of channel", "least_change_taken_as_resolved": "0.45 eV"}, "hole barrier": {"bar": "missed, with an error of 0.23 eV in a change of contact in spectra, against 0.20 for predicting no change, though it met the bar in devices and, over all the spectra, for a change of channel", "least_change_taken_as_resolved": "0.45 eV"}}, "failed": {"a barrier's change between two contacts, against spectra": "an error in a change of 0.23 eV, against a bar of 0.40 and 0.20 for predicting no change, though it beat that against devices"}}, "limits": "This is an ideal, clean and static contact to an undoped sheet, unlike a metal that is evaporated straight onto one. The free sheet's edges are moved rigidly, which leaves out the contact's screening of the gap and the mixing of their states. Barriers read from transistors can be far lower. Only pure Fe, Co and Ni have spin, and no charge density wave is looked for, though a contact's free top layer can relax into one. The sheet can shift one thin slab's work function by up to about 0.3 eV.", "definitions": "The electron barrier is the sheet's conduction edge less the Fermi level, and the hole barrier the Fermi level less its valence edge. The spacing is between the two facing planes of atoms. The work of separation parts the two without letting either relax.", "free_sheet": {"structure": "GaSe type", "lattice_A": [3.576, 3.576], "ionisation_energy_eV": 6.808, "electron_affinity_eV": 3.534}, "values": {"electron_barrier_eV": 0.758, "hole_barrier_eV": 2.517, "work_function_of_slab_underside_eV": 4.279, "vacuum_level_change_on_adding_sheet_eV": 0.018, "rigid_work_of_separation_J_per_m2": 0.288, "spacing_between_outer_planes_A": 3.374}, "cells": [{"contact_thickness": "8 planes", "contact_strains": [0.039, -0.0215], "area_A2": 99.67, "weight": 0.5, "values": {"electron_barrier_eV": 0.699, "hole_barrier_eV": 2.575, "work_function_of_slab_underside_eV": 4.185, "vacuum_level_change_on_adding_sheet_eV": 0.055, "rigid_work_of_separation_J_per_m2": 0.286, "spacing_between_outer_planes_A": 3.318}, "largest_force_eV_per_A": 0.031, "structure_from_learned_potential": {"cell_A": [[0.0, 6.194, 0.0], [-16.092, -3.097, 0.0], [0.0, 0.0, 31.145]], "symbols": ["Ga", "Ga", "S", "S", "Ga", "Ga", "S", "S", "Ga", "Ga", "S", "S", "Ga", "Ga", "S", "S", "Ga", "Ga", "S", "S", "Ga", "Ga", "S", "S", "Ga", "Ga", "S", "S", "Ga", "Ga", "S", "S", "Ga", "Ga", "S", "S", "Sb", "Sb", "Sb", "Sb", "Sb", "Sb", "Sb", "Sb", "Sb", "Sb", "Sb", "Sb", "Sb", "Sb", "Sb", "Sb", "Sb", "Sb", "Sb", "Sb", "Sb", "Sb", "Sb", "Sb", "Sb", "Sb", "Sb", "Sb", "Sb", "Sb", "Sb", "Sb", "Sb", "Sb", "Sb", "Sb", "Sb", "Sb", "Sb", "Sb"], "positions_A": [[-29.003, 2.831, 23.064], [-29.005, 2.832, 20.614], [-29.002, 4.9, 24.137], [-29.0, 4.9, 19.529], [-25.429, 2.831, 23.061], [-25.436, 2.83, 20.611], [-25.426, 4.899, 24.136], [-25.421, 4.901, 19.531], [-27.213, 5.934, 23.061], [-27.213, 5.94, 20.612], [-27.216, 7.997, 24.145], [-27.223, 7.998, 19.507], [-21.855, 2.835, 23.065], [-21.859, 2.84, 20.616], [-21.849, 4.9, 24.145], [-21.845, 4.901, 19.515], [-23.634, 5.931, 23.065], [-23.63, 5.935, 20.616], [-23.642, 7.996, 24.144], [-23.648, 7.997, 19.518], [-18.278, 2.836, 23.06], [-18.287, 2.842, 20.611], [-18.274, 4.9, 24.142], [-18.274, 4.902, 19.509], [-20.062, 5.93, 23.062], [-20.061, 5.932, 20.613], [-20.065, 7.996, 24.14], [-20.075, 7.999, 19.523], [-14.698, 2.836, 23.061], [-14.696, 2.845, 20.613], [-14.7, 4.899, 24.144], [-14.7, 4.904, 19.508], [-16.486, 5.926, 23.06], [-16.487, 5.925, 20.612], [-16.488, 7.995, 24.133], [-16.492, 7.998, 19.535], [-3.328, 3.246, 16.131], [-0.112, 0.158, 16.131], [-9.762, 3.249, 16.133], [-6.541, 0.153, 16.131], [-12.977, 0.154, 16.13], [-10.04, 0.329, 16.122], [-6.824, 3.43, 16.125], [-0.389, 3.431, 16.122], [-13.264, 3.429, 16.126], [-3.604, 0.327, 16.125], [-0.141, 3.233, 13.275], [-13.015, 3.233, 13.275], [-6.578, 3.233, 13.275], [-3.36, 0.136, 13.275], [-9.796, 0.136, 13.275], [-6.803, 0.352, 13.275], [-3.584, 3.449, 13.275], [-13.239, 0.352, 13.275], [-10.021, 3.449, 13.275], [-0.366, 0.352, 13.275], [-13.156, 0.272, 9.848], [-9.938, 3.369, 9.848], [-3.501, 3.369, 9.848], [-0.283, 0.272, 9.848], [-6.72, 0.272, 9.848], [-3.726, 0.488, 9.85], [-0.507, 3.585, 9.85], [-10.162, 0.488, 9.85], [-6.944, 3.585, 9.85], [-13.381, 3.585, 9.85], [-10.079, 0.408, 7.006], [-6.861, 3.505, 7.006], [-0.424, 3.505, 7.006], [-13.298, 3.505, 7.006], [-3.643, 0.408, 7.006], [-0.649, 0.624, 7.0], [-13.522, 0.624, 7.0], [-7.086, 0.624, 7.0], [-3.867, 3.721, 7.0], [-10.304, 3.721, 7.0]]}, "structure_after_dft": {"cell_A": [[0.0, 6.194, 0.0], [-16.092, -3.097, 0.0], [0.0, 0.0, 31.145]], "symbols": ["Ga", "Ga", "S", "S", "Ga", "Ga", "S", "S", "Ga", "Ga", "S", "S", "Ga", "Ga", "S", "S", "Ga", "Ga", "S", "S", "Ga", "Ga", "S", "S", "Ga", "Ga", "S", "S", "Ga", "Ga", "S", "S", "Ga", "Ga", "S", "S", "Sb", "Sb", "Sb", "Sb", "Sb", "Sb", "Sb", "Sb", "Sb", "Sb", "Sb", "Sb", "Sb", "Sb", "Sb", "Sb", "Sb", "Sb", "Sb", "Sb", "Sb", "Sb", "Sb", "Sb", "Sb", "Sb", "Sb", "Sb", "Sb", "Sb", "Sb", "Sb", "Sb", "Sb", "Sb", "Sb", "Sb", "Sb", "Sb", "Sb"], "positions_A": [[-28.967, 2.827, 23.072], [-28.966, 2.834, 20.633], [-28.964, 4.893, 24.143], [-28.964, 4.907, 19.568], [-25.396, 2.823, 23.08], [-25.395, 2.822, 20.643], [-25.391, 4.891, 24.149], [-25.385, 4.886, 19.57], [-27.175, 5.929, 23.074], [-27.171, 5.938, 20.636], [-27.184, 7.989, 24.156], [-27.182, 7.998, 19.549], [-21.822, 2.831, 23.071], [-21.824, 2.838, 20.631], [-21.811, 4.893, 24.149], [-21.811, 4.902, 19.546], [-23.602, 5.923, 23.079], [-23.595, 5.924, 20.641], [-23.605, 7.989, 24.151], [-23.612, 7.985, 19.558], [-18.242, 2.832, 23.079], [-18.248, 2.838, 20.643], [-18.242, 4.894, 24.158], [-18.234, 4.896, 19.557], [-20.024, 5.926, 23.071], [-20.028, 5.931, 20.631], [-20.033, 7.991, 24.144], [-20.033, 8.001, 19.561], [-14.661, 2.835, 23.078], [-14.659, 2.844, 20.642], [-14.658, 4.894, 24.16], [-14.665, 4.901, 19.553], [-16.448, 5.918, 23.085], [-16.45, 5.917, 20.65], [-16.451, 7.991, 24.147], [-16.453, 7.985, 19.587], [-3.317, 3.252, 16.243], [-0.096, 0.168, 16.243], [-9.752, 3.263, 16.241], [-6.534, 0.159, 16.244], [-12.973, 0.15, 16.244], [-10.072, 0.371, 15.961], [-6.85, 3.464, 15.961], [-0.416, 3.47, 15.96], [-13.286, 3.458, 15.963], [-3.634, 0.364, 15.963], [-0.141, 3.233, 13.12], [-13.015, 3.233, 13.12], [-6.578, 3.233, 13.12], [-3.36, 0.136, 13.12], [-9.796, 0.136, 13.12], [-6.803, 0.352, 13.379], [-3.584, 3.449, 13.379], [-13.239, 0.352, 13.379], [-10.021, 3.449, 13.379], [-0.366, 0.352, 13.379], [-13.156, 0.272, 9.99], [-9.938, 3.369, 9.99], [-3.501, 3.369, 9.99], [-0.283, 0.272, 9.99], [-6.72, 0.272, 9.99], [-3.726, 0.488, 9.7], [-0.507, 3.585, 9.7], [-10.162, 0.488, 9.7], [-6.944, 3.585, 9.7], [-13.381, 3.585, 9.7], [-10.079, 0.408, 6.834], [-6.861, 3.505, 6.834], [-0.424, 3.505, 6.834], [-13.298, 3.505, 6.834], [-3.643, 0.408, 6.834], [-0.649, 0.624, 7.148], [-13.522, 0.624, 7.148], [-7.086, 0.624, 7.148], [-3.867, 3.721, 7.148], [-10.304, 3.721, 7.148]]}}, {"contact_thickness": "10 planes", "contact_strains": [0.039, -0.0215], "area_A2": 99.67, "weight": 0.5, "values": {"electron_barrier_eV": 0.817, "hole_barrier_eV": 2.458, "work_function_of_slab_underside_eV": 4.373, "vacuum_level_change_on_adding_sheet_eV": -0.02, "rigid_work_of_separation_J_per_m2": 0.29, "spacing_between_outer_planes_A": 3.43}, "largest_force_eV_per_A": 0.02, "structure_from_learned_potential": {"cell_A": [[0.0, 6.194, 0.0], [-16.092, -3.097, 0.0], [0.0, 0.0, 34.191]], "symbols": ["Ga", "Ga", "S", "S", "Ga", "Ga", "S", "S", "Ga", "Ga", "S", "S", "Ga", "Ga", "S", "S", "Ga", "Ga", "S", "S", "Ga", "Ga", "S", "S", "Ga", "Ga", "S", "S", "Ga", "Ga", "S", "S", "Ga", "Ga", "S", "S", "Sb", "Sb", "Sb", "Sb", "Sb", "Sb", "Sb", "Sb", "Sb", "Sb", "Sb", "Sb", "Sb", "Sb", "Sb", "Sb", "Sb", "Sb", "Sb", "Sb", "Sb", "Sb", "Sb", "Sb", "Sb", "Sb", "Sb", "Sb", "Sb", "Sb", "Sb", "Sb", "Sb", "Sb", "Sb", "Sb", "Sb", "Sb", "Sb", "Sb", "Sb", "Sb", "Sb", "Sb", "Sb", "Sb", "Sb", "Sb", "Sb", "Sb"], "positions_A": [[-17.047, 2.845, 26.109], [-17.046, 2.846, 23.656], [-17.051, 4.91, 27.189], [-17.058, 4.91, 22.563], [-13.471, 2.84, 26.112], [-13.469, 2.837, 23.662], [-13.473, 4.91, 27.184], [-13.48, 4.907, 22.583], [-15.264, 5.943, 26.112], [-15.273, 5.943, 23.661], [-15.261, 8.008, 27.191], [-15.254, 8.005, 22.565], [-9.896, 2.843, 26.108], [-9.898, 2.841, 23.656], [-9.896, 4.91, 27.184], [-9.899, 4.91, 22.57], [-11.683, 5.944, 26.108], [-11.685, 5.95, 23.659], [-11.683, 8.008, 27.192], [-11.686, 8.01, 22.555], [-6.323, 2.841, 26.108], [-6.327, 2.837, 23.659], [-6.32, 4.91, 27.18], [-6.317, 4.909, 22.582], [-8.109, 5.945, 26.104], [-8.112, 5.949, 23.656], [-8.11, 8.008, 27.19], [-8.113, 8.007, 22.552], [-2.747, 2.845, 26.11], [-2.751, 2.847, 23.659], [-2.743, 4.912, 27.189], [-2.739, 4.91, 22.562], [-4.528, 5.943, 26.109], [-4.524, 5.946, 23.659], [-4.535, 8.008, 27.19], [-4.54, 8.008, 22.56], [-3.309, 3.255, 19.182], [-0.1, 0.159, 19.179], [-9.75, 3.255, 19.181], [-6.531, 0.162, 19.178], [-12.969, 0.167, 19.177], [-10.06, 0.346, 19.147], [-6.842, 3.437, 19.143], [-0.405, 3.441, 19.145], [-13.282, 3.444, 19.143], [-3.621, 0.345, 19.144], [-0.141, 3.233, 16.234], [-13.015, 3.233, 16.234], [-6.578, 3.233, 16.234], [-3.36, 0.136, 16.234], [-9.796, 0.136, 16.234], [-6.803, 0.352, 16.242], [-3.584, 3.449, 16.242], [-13.239, 0.352, 16.242], [-10.021, 3.449, 16.242], [-0.366, 0.352, 16.242], [-13.156, 0.272, 13.11], [-9.938, 3.369, 13.11], [-3.501, 3.369, 13.11], [-0.283, 0.272, 13.11], [-6.72, 0.272, 13.11], [-3.726, 0.488, 13.07], [-0.507, 3.585, 13.07], [-10.162, 0.488, 13.07], [-6.944, 3.585, 13.07], [-13.381, 3.585, 13.07], [-10.079, 0.408, 9.942], [-6.861, 3.505, 9.942], [-0.424, 3.505, 9.942], [-13.298, 3.505, 9.942], [-3.643, 0.408, 9.942], [-0.649, 0.624, 9.945], [-13.522, 0.624, 9.945], [-7.086, 0.624, 9.945], [-3.867, 3.721, 9.945], [-10.304, 3.721, 9.945], [-7.002, 0.544, 7.029], [-3.784, 3.641, 7.029], [-13.439, 0.544, 7.029], [-10.221, 3.641, 7.029], [-0.566, 0.544, 7.029], [-13.664, -2.336, 7.0], [-10.445, 0.76, 7.0], [-4.008, 0.76, 7.0], [-0.79, 3.857, 7.0], [-7.227, 3.857, 7.0]]}, "structure_after_dft": {"cell_A": [[0.0, 6.194, 0.0], [-16.092, -3.097, 0.0], [0.0, 0.0, 34.191]], "symbols": ["Ga", "Ga", "S", "S", "Ga", "Ga", "S", "S", "Ga", "Ga", "S", "S", "Ga", "Ga", "S", "S", "Ga", "Ga", "S", "S", "Ga", "Ga", "S", "S", "Ga", "Ga", "S", "S", "Ga", "Ga", "S", "S", "Ga", "Ga", "S", "S", "Sb", "Sb", "Sb", "Sb", "Sb", "Sb", "Sb", "Sb", "Sb", "Sb", "Sb", "Sb", "Sb", "Sb", "Sb", "Sb", "Sb", "Sb", "Sb", "Sb", "Sb", "Sb", "Sb", "Sb", "Sb", "Sb", "Sb", "Sb", "Sb", "Sb", "Sb", "Sb", "Sb", "Sb", "Sb", "Sb", "Sb", "Sb", "Sb", "Sb", "Sb", "Sb", "Sb", "Sb", "Sb", "Sb", "Sb", "Sb", "Sb", "Sb"], "positions_A": [[-17.038, 2.842, 26.107], [-17.04, 2.844, 23.668], [-17.046, 4.906, 27.184], [-17.047, 4.908, 22.59], [-13.461, 2.838, 26.115], [-13.459, 2.835, 23.681], [-13.465, 4.908, 27.179], [-13.469, 4.906, 22.618], [-15.259, 5.94, 26.113], [-15.264, 5.943, 23.677], [-15.252, 8.005, 27.187], [-15.245, 8.005, 22.597], [-9.89, 2.838, 26.106], [-9.886, 2.839, 23.667], [-9.89, 4.905, 27.177], [-9.887, 4.908, 22.6], [-11.677, 5.944, 26.108], [-11.674, 5.95, 23.672], [-11.674, 8.004, 27.191], [-11.676, 8.008, 22.583], [-6.318, 2.839, 26.117], [-6.317, 2.833, 23.681], [-6.313, 4.909, 27.181], [-6.306, 4.903, 22.616], [-8.102, 5.943, 26.11], [-8.099, 5.947, 23.673], [-8.106, 8.003, 27.192], [-8.1, 8.004, 22.582], [-2.741, 2.842, 26.108], [-2.743, 2.844, 23.669], [-2.733, 4.906, 27.184], [-2.732, 4.908, 22.589], [-4.521, 5.94, 26.114], [-4.515, 5.942, 23.678], [-4.525, 8.005, 27.188], [-4.532, 8.004, 22.593], [-3.31, 3.244, 19.168], [-0.095, 0.149, 19.165], [-9.75, 3.242, 19.168], [-6.528, 0.153, 19.163], [-12.962, 0.152, 19.166], [-10.064, 0.372, 19.117], [-6.853, 3.466, 19.112], [-0.414, 3.468, 19.116], [-13.286, 3.465, 19.111], [-3.627, 0.371, 19.114], [-0.141, 3.233, 16.226], [-13.015, 3.233, 16.226], [-6.578, 3.233, 16.226], [-3.36, 0.136, 16.226], [-9.796, 0.136, 16.226], [-6.803, 0.352, 16.247], [-3.584, 3.449, 16.247], [-13.239, 0.352, 16.247], [-10.021, 3.449, 16.247], [-0.366, 0.352, 16.247], [-13.156, 0.272, 13.11], [-9.938, 3.369, 13.11], [-3.501, 3.369, 13.11], [-0.283, 0.272, 13.11], [-6.72, 0.272, 13.11], [-3.726, 0.488, 13.032], [-0.507, 3.585, 13.032], [-10.162, 0.488, 13.032], [-6.944, 3.585, 13.032], [-13.381, 3.585, 13.032], [-10.079, 0.408, 9.927], [-6.861, 3.505, 9.927], [-0.424, 3.505, 9.927], [-13.298, 3.505, 9.927], [-3.643, 0.408, 9.927], [-0.649, 0.624, 9.949], [-13.522, 0.624, 9.949], [-7.086, 0.624, 9.949], [-3.867, 3.721, 9.949], [-10.304, 3.721, 9.949], [-7.002, 0.544, 7.051], [-3.784, 3.641, 7.051], [-13.439, 0.544, 7.051], [-10.221, 3.641, 7.051], [-0.566, 0.544, 7.051], [-13.664, -2.336, 6.993], [-10.445, 0.76, 6.993], [-4.008, 0.76, 6.993], [-0.79, 3.857, 6.993], [-7.227, 3.857, 6.993]]}}], "run_times": ["starting structure from the learned potential PET-MAD, 2 runs (76 to 86 atoms): 39 to 41 s each on 16 vCPUs (AMD EPYC).", "r²SCAN+rVV10 relaxation in our DFT code, 2 runs (76 to 86 atoms): 719 to 1,995 s each on 16 vCPUs (AMD EPYC, Intel Xeon).", "r²SCAN+rVV10 single point in our DFT code, 2 runs (76 to 86 atoms): 85 to 118 s each on 60 vCPUs (AMD EPYC).", "r²SCAN+rVV10 single points on the whole and its two parts in our DFT code, 2 runs (76 to 86 atoms): 248 to 435 s each on 16 vCPUs (AMD EPYC, Intel Xeon)."]}